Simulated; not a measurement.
{"formula": "C8H4Cu3IN8", "space_group": "C2/m", "property": "Bader charges", "method": {"name": "r²SCAN+rVV10, with Bader's analysis of the density", "program": "our DFT code", "known_error": "In our tests on over 100 crystals, our DFT code's and VASP's mean charges of an element differed by 0.01 e in the median, and by about 0.3 e at most, in perchlorates, where our DFT code's match a calculation with all the electrons."}, "notes": ["Sites are numbered by element in the order of the structure's list, and are given only where an element's atoms differ by 0.05 e or more.", "A Bader charge is not an oxidation state: in a salt it's usually smaller, and in an alloy it also counts how the atoms share the space.", "Our own script averages the atoms' charges, and gives any maximum of the density on a bond between two like atoms of a non-metal or metalloid to those atoms.", "The values leave out spin–orbit coupling.", "The remaining notes are on the crystal's structure and ground state.", "r²SCAN binds monovalent Cu in halides too weakly against divalent Cu and the metal, by 0.3 to 0.5 eV for each Cu atom in our tests against measurement. So it makes the real CuCl, CuBr and CuI unstable, and halides with less Cu too stable.", "r²SCAN+rVV10 puts Cu's and Ag's filled d levels too high, so such a compound's gap is typically 0.6 to 1.1 eV too narrow, and can close."], "structure": {"cell": {"a": 13.425, "b": 12.619, "c": 7.845, "beta": 124.62}, "sites": [["Cu", "4g", 0, 0.1355, 0], ["Cu", "4h", 0, 0.1899, 0.5], ["Cu", "4i", 0.206, 0, 0.8038], ["C", "4i", 0.2736, 0, 0.2866], ["C", "4i", 0.4579, 0, 0.7073], ["C", "8j", 0.088, 0.4046, 0.397], ["C", "8j", 0.1808, 0.4043, 0.6084], ["C", "8j", 0.2306, 0.3051, 0.7196], ["N", "8j", 0.1467, 0.3137, 0.0657], ["N", "8j", 0.1535, 0.2126, 0.1229], ["N", "8j", 0.1665, 0.2163, 0.6802], ["N", "8j", 0.2461, 0.144, 0.8162], ["H", "4i", 0.2029, 0, 0.1221], ["H", "4i", 0.4713, 0, 0.1283], ["H", "8j", 0.0529, 0.3307, 0.3121], ["I", "4i", 0.0222, 0, 0.2843]], "relaxed_in": "r²SCAN+rVV10", "starting_structure": "a measured one from the Crystallography Open Database"}, "values": {"mean_charges_e": {"Cu": 0.63, "C": 0.25, "N": -0.47, "H": 0.08, "I": -0.48}, "charges_of_unlike_sites_e": {"C1": -0.02, "C2": 0.0, "C3": -0.03, "C4": 0.02, "C5": 1.02, "N1": -0.08, "N2": -0.76, "N3": -0.8, "N4": -0.23}, "mean_basin_volumes_Å3": {"Cu": 15.3, "C": 9.6, "N": 11.7, "H": 5.4, "I": 35.0}}, "ground_state": {"method": "r²SCAN+rVV10", "program": "our DFT code", "energy_above_hull_meV_per_atom": 272, "magnetic_order": "none"}, "run_times": {"this_property": ["Our DFT code, r²SCAN+rVV10 single point with Bader charges (48 atoms, 75 k-points): 45 s on 16 vCPUs (AMD EPYC)."]}}